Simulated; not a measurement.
{"material": "amorphous SiO₂/largely crystalline HfO₂ with an oxide layer of 75% Ga and 25% Tl", "family": "dipole layers between amorphous silica and largely crystalline hafnia", "design": {"dopant": "Tl", "codopant": "Ga", "share": 75}, "added_cations_1e14_per_cm2": {"Ga": 5.44, "Tl": 1.81}, "method": "Learned potentials made this structure. NEP89 quenched the two films, and PET-MAD relaxed them, and then, with every mass set to 25 u, melted the middle of the stack at 5000 K, held it at 3200 K for 4.5 ps, cooled it to 1400 K in 9 ps and then to 100 K, and relaxed it. r²SCAN at 500 eV (PAW, Γ point, dipole correction) then relaxed it for up to 12 steps, towards 0.12 eV/Å. Atoms tagged 0 stayed where the potentials put them, and those tagged 2 moved as one body. The undoped stacks' and crystalline oxides' values were calculated beforehand in the DFT code, with the same PAW files. A threshold shift is the vacuum step of a blank, which is the same stack with a layer of HfO₂, less this stack's.", "check_against_measurements": "This method missed its check: for six elements, differences between mean shifts were 0.32 V off, where 0.25 was allowed and predicting no change gives 0.44. That supports a large change's direction, and not its size. The other quantities are unchecked. No measured shift was compared for Ga. No measured shift was compared for Tl.", "limits": "There is no silicon channel, gate metal or fixed charge, and the layer was put at the interface by hand. The potentials have no explicit long-range electrostatics. PET-MAD's energies favour large dipoles more than r²SCAN's do, so it probably exaggerates differences between layers. The slab's free faces can set its gap. The melt's height is fixed by an assumed volume for each oxide, which the added thickness mostly repeats.", "note": "This is one small glass. Its step scatters from glass to glass by 0.6 to 1.2 V, depending on the layer, so only the mean of many is a prediction. A state's shares are as the DFT code divides it among the atoms, and another division would give other shares.", "zero_of_the_shifts": "The blank only adds HfO₂ to HfO₂, which should shift nothing, yet its vacuum step lies 0.26 ± 0.05 V from that of the stack with no layer, for an unknown cause. So the zero of these shifts is unsure by about that much, and those from the blank were mostly more negative than the measured ones.", "threshold_shift_of_all_cells_V": {"mean": -0.435, "standard_error": 0.077, "cells": 125, "mean_from_the_stack_with_no_layer": -0.174}, "r2SCAN": {"vacuum_step_hafnia_less_silica_eV": -1.56, "slab_gap_eV": 3.827, "highest_filled_state_shares": {"Si": 0.02, "O": 0.94, "Hf": 0.0, "Ga": 0.02, "Tl": 0.01}, "lowest_empty_state_shares": {"Si": 0.0, "O": 0.4, "Hf": 0.6, "Ga": 0.0, "Tl": 0.0}, "threshold_shift_V": -0.273, "largest_force_left_eV_per_angstrom": 0.096, "dopants": {"Ga": {"effective_coordination_number": 3.89, "oxygen_bond_angstrom": 1.845, "share_of_its_oxygens_on_Si": 0.65, "share_of_its_oxygens_on_Hf": 0.4}, "Tl": {"effective_coordination_number": 4.05, "oxygen_bond_angstrom": 2.712, "share_of_its_oxygens_on_Si": 0.9, "share_of_its_oxygens_on_Hf": 0.2}}, "Si_O_Si_bridges": 37, "oxygens_on_one_Si": 22, "O_O_bonds": 0}, "structure_from_the_learned_potentials": {"cell_angstrom": [10.5, 10.5, 29.0], "elements": "Si O O O O Si O Si O O O O O O O O Si O O O O Si Si O Si Si Si Si O O O O O O O O O Si O O O Si Si O O O Si O Si Si Si Si O O Si O O O O O O O Si Si O O Si Si O Si O O Hf O O O Hf O O Hf O Hf Hf Hf O O O Hf Hf Hf O O O O O O O O O O O Hf O Hf Hf O O O Hf Hf O Hf O Hf O O O O O Hf Hf O O O O O Hf O O O O Hf Hf O Hf O O O O O O O Hf Hf Ga Tl Ga O O Ga O Ga O Tl Ga O O O Ga O O O", "tags": "111110011001101000000000011101110111111111001001100110110110101100000001212111111121211212121212122122221121111111212222212221112212211122221222111111111111111111", "positions_angstrom": [[2.531, 2.784, 15.196], [5.872, 3.816, 11.164], [7.981, 0.081, 15.149], [1.835, 6.675, 12.902], [4.23, 0.24, 10.491], [8.188, 0.898, 6.97], [1.486, 5.811, 5.321], [1.619, 9.433, 11.475], [7.836, 5.337, 12.013], [5.612, 6.841, 7.318], [10.018, 4.666, 8.58], [8.515, 3.36, 10.457], [8.031, 9.535, 12.833], [2.063, 1.444, 7.941], [8.865, 9.183, 10.41], [3.98, 1.221, 5.992], [5.26, 0.381, 6.563], [0.76, 6.857, 7.636], [5.217, 0.581, 8.164], [10.128, 4.132, 6.074], [8.543, 2.496, 7.297], [6.962, 6.324, 8.116], [1.515, 7.2, 6.23], [6.756, 0.891, 6.158], [4.861, 9.972, 9.272], [2.336, 6.531, 11.272], [9.782, 2.331, 10.738], [9.308, 0.624, 15.973], [9.312, 0.175, 5.996], [1.574, 2.872, 13.914], [6.115, 7.868, 17.645], [2.807, 4.384, 12.031], [3.102, 7.544, 6.444], [0.151, 9.482, 12.235], [7.756, 3.317, 13.904], [1.887, 8.025, 10.75], [6.268, 9.372, 9.853], [2.031, 2.989, 12.352], [1.515, 0.016, 10.226], [10.33, 1.736, 9.305], [6.86, 5.453, 9.501], [7.42, 4.832, 13.501], [1.259, 4.335, 6.034], [4.125, 8.691, 8.579], [1.58, 5.68, 9.967], [7.865, 5.227, 7.251], [2.407, 1.551, 6.311], [5.679, 0.288, 13.424], [6.95, 9.93, 13.996], [0.943, 5.465, 8.458], [9.067, 4.085, 7.329], [7.743, 9.155, 9.264], [8.061, 5.557, 14.811], [0.387, 9.993, 7.86], [9.178, 9.979, 11.78], [4.217, 1.649, 18.026], [1.448, 0.438, 5.615], [9.164, 1.089, 11.586], [9.128, 0.034, 17.527], [7.754, 7.709, 8.549], [0.623, 2.906, 11.493], [8.077, 10.421, 8.315], [7.31, 4.456, 10.721], [1.745, 9.65, 18.948], [0.643, 8.482, 5.678], [5.111, 9.277, 6.239], [0.287, 9.986, 6.237], [4.492, 8.036, 7.122], [2.027, 2.975, 5.577], [0.948, 0.635, 8.861], [1.867, 4.512, 7.538], [6.221, 5.145, 16.721], [8.288, 9.736, 22.14], [5.904, 3.204, 19.675], [4.408, 9.729, 23.626], [3.059, 9.492, 19.899], [9.334, 1.005, 19.447], [6.229, 2.546, 16.055], [0.213, 0.048, 15.39], [9.698, 4.356, 19.475], [5.726, 9.64, 19.568], [2.093, 6.329, 17.914], [0.454, 0.975, 23.237], [4.858, 8.372, 16.033], [7.173, 0.987, 21.857], [5.801, 6.129, 19.499], [0.46, 5.932, 19.099], [5.705, 0.982, 23.251], [7.223, 9.614, 18.121], [3.045, 6.22, 22.146], [1.157, 8.21, 18.415], [1.599, 9.722, 23.665], [1.536, 6.4, 16.044], [4.408, 6.224, 23.628], [3.264, 6.319, 20.01], [1.6, 6.22, 23.665], [5.735, 5.044, 13.576], [6.853, 6.236, 23.679], [1.603, 2.721, 23.664], [8.55, 6.186, 19.972], [4.458, 4.48, 21.663], [0.456, 7.973, 23.242], [4.454, 0.977, 21.665], [0.455, 4.473, 23.241], [2.259, 2.442, 18.306], [5.591, 10.182, 16.749], [4.411, 2.732, 23.62], [8.599, 4.601, 17.793], [7.837, 3.594, 15.919], [9.876, 7.91, 19.512], [0.41, 10.058, 19.766], [5.373, 1.332, 19.656], [8.576, 7.845, 17.985], [7.293, 6.18, 18.137], [9.701, 0.987, 21.653], [3.288, 2.745, 20.091], [9.705, 7.981, 21.658], [4.458, 7.972, 21.668], [9.658, 9.736, 23.611], [5.704, 4.482, 23.253], [8.291, 6.236, 22.146], [1.613, 2.826, 16.504], [7.176, 7.984, 21.86], [6.854, 2.734, 23.673], [6.85, 9.734, 23.67], [8.478, 9.571, 19.956], [4.455, 4.516, 19.616], [2.925, 8.889, 15.354], [1.927, 0.972, 21.849], [9.659, 6.231, 23.619], [8.576, 2.768, 20.101], [8.289, 2.737, 22.142], [3.044, 9.723, 22.148], [6.327, 8.585, 14.68], [4.651, 7.904, 19.482], [4.189, 6.659, 15.122], [9.702, 4.484, 21.657], [1.931, 7.971, 21.856], [7.175, 4.489, 21.862], [1.927, 4.472, 21.851], [7.215, 1.035, 18.823], [9.661, 2.732, 23.613], [5.706, 7.98, 23.255], [3.043, 2.724, 22.143], [4.959, 1.355, 16.329], [3.944, 2.798, 9.606], [5.02, 5.036, 15.331], [3.639, 7.675, 17.755], [3.974, 6.427, 11.222], [1.96, 10.38, 15.815], [1.969, 0.244, 17.746], [4.611, 4.91, 12.001], [0.372, 2.572, 19.081], [9.609, 7.5, 14.588], [4.148, 0.361, 12.343], [3.745, 3.795, 15.215], [9.234, 2.218, 16.154], [3.265, 1.242, 15.346], [2.433, 7.061, 14.572], [2.718, 9.751, 12.61], [3.233, 1.948, 12.126], [3.006, 4.446, 18.139]]}, "structure_after_r2SCAN": {"cell_angstrom": [10.5, 10.5, 29.0], "elements": "Si O O O O Si O Si O O O O O O O O Si O O O O Si Si O Si Si Si Si O O O O O O O O O Si O O O Si Si O O O Si O Si Si Si Si O O Si O O O O O O O Si Si O O Si Si O Si O O Hf O O O Hf O O Hf O Hf Hf Hf O O O Hf Hf Hf O O O O O O O O O O O Hf O Hf Hf O O O Hf Hf O Hf O Hf O O O O O Hf Hf O O O O O Hf O O O O Hf Hf O Hf O O O O O O O Hf Hf Ga Tl Ga O O Ga O Ga O Tl Ga O O O Ga O O O", "tags": "111110011001101000000000011101110111111111001001100110110110101100000001212111111121211212121212122122221121111111212222212221112212211122221222111111111111111111", "positions_angstrom": [[1.972, 2.755, 14.943], [5.674, 3.86, 11.069], [7.364, -0.103, 15.254], [1.39, 6.626, 12.719], [4.168, 0.275, 10.43], [8.188, 0.898, 6.97], [1.486, 5.811, 5.321], [1.408, 9.462, 11.469], [7.627, 5.295, 12.0], [5.612, 6.841, 7.318], [10.018, 4.666, 8.58], [8.322, 3.356, 10.312], [7.781, 9.713, 12.832], [2.063, 1.444, 7.941], [8.779, 9.184, 10.466], [3.98, 1.221, 5.992], [5.26, 0.381, 6.563], [0.76, 6.857, 7.636], [5.217, 0.581, 8.164], [10.128, 4.132, 6.074], [8.543, 2.496, 7.297], [6.962, 6.324, 8.116], [1.515, 7.2, 6.23], [6.756, 0.891, 6.158], [4.861, 9.972, 9.272], [2.098, 6.617, 11.206], [9.623, 2.355, 10.566], [8.769, 0.552, 15.857], [9.312, 0.175, 5.996], [1.114, 2.951, 13.619], [5.472, 7.844, 17.311], [2.648, 4.411, 11.96], [3.102, 7.544, 6.444], [-0.023, 9.587, 12.288], [7.3, 3.27, 13.804], [1.603, 8.086, 10.669], [6.252, 9.378, 9.863], [1.779, 3.064, 12.136], [1.426, 0.085, 10.269], [10.237, 1.69, 9.196], [6.758, 5.488, 9.485], [7.053, 4.81, 13.44], [1.259, 4.335, 6.034], [4.125, 8.691, 8.579], [1.512, 5.691, 9.945], [7.865, 5.227, 7.251], [2.407, 1.551, 6.311], [5.348, 0.393, 13.346], [6.52, 9.907, 13.877], [0.943, 5.465, 8.458], [9.067, 4.085, 7.329], [7.724, 9.157, 9.261], [7.626, 5.501, 14.792], [0.387, 9.993, 7.86], [8.999, 10.066, 11.804], [3.539, 1.633, 17.735], [1.448, 0.438, 5.615], [9.03, 1.157, 11.496], [8.648, -0.069, 17.378], [7.754, 7.709, 8.549], [0.434, 3.068, 11.208], [8.077, 10.421, 8.315], [7.146, 4.447, 10.673], [1.036, 9.654, 18.662], [0.643, 8.482, 5.678], [5.111, 9.277, 6.239], [0.287, 9.986, 6.237], [4.492, 8.036, 7.122], [2.027, 2.975, 5.577], [0.948, 0.635, 8.861], [1.867, 4.512, 7.538], [5.576, 5.049, 16.534], [7.527, 9.745, 21.816], [5.182, 3.146, 19.453], [3.646, 9.738, 23.302], [2.365, 9.495, 19.591], [8.655, 1.012, 19.178], [5.68, 2.43, 15.878], [-0.397, 0.024, 15.119], [9.041, 4.345, 19.204], [5.068, 9.619, 19.202], [1.423, 6.326, 17.69], [-0.308, 0.983, 22.913], [4.258, 8.331, 15.706], [6.412, 0.996, 21.533], [5.095, 6.13, 19.195], [-0.237, 5.954, 18.843], [4.944, 0.991, 22.927], [6.59, 9.629, 17.714], [2.284, 6.229, 21.822], [0.462, 8.222, 18.113], [0.837, 9.731, 23.341], [0.878, 6.348, 15.806], [3.646, 6.232, 23.304], [2.548, 6.311, 19.692], [0.839, 6.228, 23.341], [5.385, 5.083, 13.451], [6.092, 6.244, 23.355], [0.841, 2.73, 23.34], [7.829, 6.213, 19.668], [3.696, 4.488, 21.339], [-0.306, 7.982, 22.918], [3.692, 0.986, 21.341], [-0.307, 4.481, 22.917], [1.567, 2.433, 18.008], [4.864, 10.144, 16.437], [3.649, 2.74, 23.296], [7.965, 4.6, 17.55], [7.257, 3.505, 15.812], [9.168, 7.939, 19.2], [-0.263, 10.048, 19.539], [4.706, 1.271, 19.332], [7.924, 7.828, 17.636], [6.632, 6.179, 17.855], [8.939, 0.995, 21.329], [2.522, 2.782, 19.78], [8.944, 7.99, 21.334], [3.696, 7.981, 21.344], [8.896, 9.745, 23.287], [4.943, 4.491, 22.929], [7.53, 6.244, 21.822], [0.985, 2.834, 16.19], [6.414, 7.993, 21.536], [6.092, 2.742, 23.349], [6.089, 9.742, 23.346], [7.759, 9.567, 19.647], [3.78, 4.501, 19.298], [2.283, 8.821, 15.133], [1.166, 0.981, 21.525], [8.898, 6.239, 23.295], [7.86, 2.779, 19.784], [7.528, 2.745, 21.818], [2.282, 9.732, 21.824], [5.789, 8.535, 14.383], [3.971, 7.912, 19.171], [3.606, 6.578, 14.879], [8.941, 4.493, 21.333], [1.17, 7.98, 21.532], [6.414, 4.498, 21.538], [1.166, 4.48, 21.527], [6.551, 1.02, 18.45], [8.9, 2.741, 23.289], [4.945, 7.988, 22.931], [2.282, 2.733, 21.819], [4.304, 1.347, 16.03], [3.934, 2.79, 9.453], [4.458, 4.978, 15.096], [2.977, 7.659, 17.463], [3.736, 6.575, 11.232], [1.346, 10.329, 15.545], [1.27, 0.246, 17.462], [4.388, 4.994, 11.832], [-0.318, 2.582, 18.79], [9.114, 7.418, 14.565], [3.874, 0.416, 12.233], [3.296, 3.625, 15.048], [8.653, 2.132, 16.075], [2.619, 1.18, 15.066], [1.846, 7.018, 14.404], [2.57, 9.694, 12.549], [2.904, 1.942, 11.968], [2.329, 4.442, 17.832]]}, "run_times": ["melt and quench of 2 cells with the learned potential PET-MAD, 64 runs (162 atoms): 3,101 to 7,456 s each on 4 vCPUs (AMD EPYC, Intel Xeon).", "r²SCAN relaxation, 126 runs (162 atoms): 112 to 1,014 s each on 16 vCPUs (AMD EPYC, Intel Xeon).", "HSE06 single point, 4 runs (162 atoms): 435 to 557 s each on 16 vCPUs (AMD EPYC)."]}